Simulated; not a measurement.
{"formula": "CuAl5", "space_group": "P4/mmm", "property": "Bader charges", "method": {"name": "r²SCAN, with Bader's analysis of the density", "program": "our DFT code", "known_error": "In our tests on over 100 crystals, our DFT code's and VASP's mean charges of an element differed by 0.01 e in the median, and by about 0.3 e at most, in perchlorates, where our DFT code's match a calculation with all the electrons."}, "notes": ["Sites are numbered by element in the order of the structure's list, and are given only where an element's atoms differ by 0.05 e or more.", "A Bader charge is not an oxidation state: in a salt it's usually smaller, and in an alloy it also counts how the atoms share the space.", "Our own script averages the atoms' charges, and gives any maximum of the density on a bond between two like atoms of a non-metal or metalloid to those atoms.", "Electrons between the atoms, as in an electride, count as an atom's unless the density has a maximum there."], "structure": {"cell": {"a": 2.811, "c": 11.418}, "sites": [["Cu", "1a", 0, 0, 0], ["Al", "1d", 0.5, 0.5, 0.5], ["Al", "2g", 0, 0, 0.3246], ["Al", "2h", 0.5, 0.5, 0.1456]], "relaxed_in": "r²SCAN", "starting_structure": "a calculated one from the Alexandria database"}, "values": {"mean_charges_e": {"Cu": -1.29, "Al": 0.26}, "charges_of_unlike_sites_e": {"Al1": -0.03, "Al2": 0.02, "Al3": 0.64}, "mean_basin_volumes_Å3": {"Cu": 17.5, "Al": 14.5}}, "ground_state": {"method": "r²SCAN", "program": "our DFT code", "energy_above_hull_meV_per_atom": 50, "magnetic_order": "none"}, "run_times": {"this_property": ["Our DFT code, r²SCAN single point with Bader charges (6 atoms, 972 k-points): 13 s on 4 vCPUs (AMD EPYC)."]}}